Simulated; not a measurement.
{"molecule": "Cu(NHMe)", "what": "The cross section and rate for the ionisation of (methylamido)copper by electrons, with its polarisability, in the gas", "formula": "CH4CuN", "ligands": {"NHMe": "methylamido"}, "about": "Each species is calculated as one molecule in vacuum, in its lowest form found. Molecules are chosen to fill series, and some have never been made.", "series": ["The ions of M(NHMe), in the gas", "The ions of CuX, in the gas"], "method": {"structure": "The lowest form found of the neutral, a singlet, from starts that the learned potential OrbMol-v2 proposed. It was relaxed in ωB97X-D3(BJ), in PySCF.", "cross_section": "The binary-encounter-Bethe (BEB) model of Kim and Rudd (Phys. Rev. A 50, 3954), a formula with no fitted constant, on the binding and kinetic energies of Hartree–Fock orbitals from PySCF 2.15.1. Those are in def2-TZVP. The level with the largest share (96%) of the orbital that ωB97X-D3(BJ)'s ion lacks is moved to ωB97M-V's vertical ionisation energy, as is any that lies above that, and the others keep Hartree–Fock's energies, which are often too deep. The rates depend strongly on those levels, so they're rougher than the peak. It's the total over all the ions that a collision gives, but leaves out excitation followed by autoionisation. Orbitals of like energies are listed together. Atoms beyond Ne have that basis uncontracted, and SBKJC core potentials, after Huo and Kim (Chem. Phys. Lett. 319, 576). Ionisation from those cores is left out.", "on_G₀W₀'s_levels": "The same sum, on ωB97X-D3(BJ)'s orbitals in that basis, with their binding energies from PySCF's G₀W₀ (density-fitted, by analytic continuation), and with no level moved. Each estimates a band of the photoelectron spectrum, without spin–orbit coupling, though beyond about 20 eV a real band often breaks up into satellites. Levels that DFT puts deeper than 40 eV only keep DFT's energies, and are marked so. A level's make-up is Löwdin's, in the free atoms' orbitals.", "dipole_and_polarisability": "ωB97M-V without its VV10 term, in PySCF, with all electrons in x2c-TZVPPall and diffuse functions. The polarisability is the electronic part alone, from the dipole in small static fields."}, "checks_against_measurements": ["On 1 measured peak cross section of a transition metal's compound, BEB on Hartree–Fock's levels is off by 0.30 Å² (2.0%), but that is too few to judge. BEB on G₀W₀'s levels is off by 9.7%.", "The rates, and the cross sections away from the peak, aren't checked.", "On 23 measured first photoelectron bands of transition metals' compounds (mostly closed shells), G₀W₀ is off by a mean of 0.25 eV (2.6%) and at most 0.7 eV, which passes the limit of 5% that was set beforehand. Their deeper levels aren't checked.", "On 16 measured polarisabilities (of hydrides, halides, three metallocenes and OsO4), ωB97M-V is off by a mean of 0.31 Å³ (3.6%), which passes the limit of 6% that was set beforehand, as do its trends. It had no case like this one, so this counts as unchecked."], "vertical_ionisation_energy_eV": {"ωB97M-V": 7.53, "PBE0-D3(BJ)": 7.47, "r²SCAN-D4": 7.51, "B2GP-PLYP-D3(BJ)": 7.63, "CCSD(T)": 7.62}, "Hartree–Fock_orbitals_[binding_eV,kinetic_eV,electrons]": [[8.0, 51.1, 2, "moved to the ionisation energy"], [10.0, 83.7, 2], [12.9, 139.7, 2], [13.2, 188.8, 2], [13.5, 252.6, 4], [13.7, 211.5, 2], [14.3, 145.5, 2], [14.8, 51.4, 2], [15.9, 53.0, 2], [22.7, 39.4, 2], [29.4, 47.0, 2], [92.0, 137.2, 6], [140.7, 72.1, 2], [304.9, 436.0, 2], [420.9, 602.0, 2]], "BEB_cross_section_Å²": {"8 eV": 0.0859, "10 eV": 0.471, "12 eV": 0.954, "15 eV": 1.74, "20 eV": 3.36, "30 eV": 5.66, "50 eV": 7.86, "70 eV": 8.57, "100 eV": 8.72, "200 eV": 7.65, "500 eV": 5.04, "1000 eV": 3.24}, "its_peak": {"eV": 90, "Å²": 8.73}, "BEB_rate_coefficient_for_Maxwellian_electrons_m³_per_s": {"kT = 2 eV": {"value": 5.4e-16, "with_the_methods'_highest_and_lowest_ionisation_energies": [5.1e-16, 5.5e-16]}, "kT = 3 eV": {"value": 2.9e-15, "with_the_methods'_highest_and_lowest_ionisation_energies": [2.8e-15, 3e-15]}, "kT = 5 eV": {"value": 1.4e-14, "with_the_methods'_highest_and_lowest_ionisation_energies": [1.4e-14, 1.4e-14]}, "kT = 10 eV": {"value": 6.2e-14, "with_the_methods'_highest_and_lowest_ionisation_energies": [6.1e-14, 6.2e-14]}}, "on_G₀W₀'s_levels": {"G₀W₀_levels_[binding_eV,kinetic_eV,electrons,make-up]": [[7.6, 63.7, 2, "70% N 2p"], [9.0, 140.3, 2, "44% Cu 3d, 26% N 2p"], [10.2, 255.4, 6, "98% Cu 3d"], [10.5, 228.3, 2, "88% Cu 3d"], [11.5, 119.6, 2, "41% Cu 3d, 22% N 2p"], [13.3, 48.3, 2, "37% C 2p, 32% N 2p"], [14.1, 33.2, 2, "50% C 2p, 27% H 1s"], [15.0, 38.1, 2, "36% N 2p, 33% C 2p"], [20.6, 40.4, 2, "35% H 1s, 29% C 2s"], [25.6, 48.1, 2, "47% N 2s, 20% C 2s"], [78.7, 137.0, 6, "100% Cu 3p", "DFT's"], [122.6, 71.9, 2, "100% Cu 3s", "DFT's"], [279.2, 435.5, 2, "99% C 1s", "DFT's"], [390.6, 601.5, 2, "100% N 1s", "DFT's"]], "BEB_cross_section_Å²": {"8 eV": 0.0613, "10 eV": 0.434, "12 eV": 1.03, "15 eV": 2.11, "20 eV": 4.09, "30 eV": 6.86, "50 eV": 9.34, "70 eV": 10.1, "100 eV": 10.2, "200 eV": 8.93, "500 eV": 5.88, "1000 eV": 3.78}, "its_peak": {"eV": 90, "Å²": 10.3}, "BEB_rate_coefficient_for_Maxwellian_electrons_m³_per_s": {"kT = 2 eV": 5.6e-16, "kT = 3 eV": 3.3e-15, "kT = 5 eV": 1.7e-14, "kT = 10 eV": 7.4e-14}, "agreement": "Its first level, at 7.59 eV, is 1% above ωB97M-V's vertical ionisation energy. Its peak is 17% above that on Hartree–Fock's levels, and its rate at kT = 3 eV is 12% above theirs."}, "in_ωB97M-V": {"dipole_moment_D": 2.88, "mean_polarisability_Å³": 8.03}, "atoms_in_ωB97X-D3(BJ)_Å": "Cu 0.000 0.000 0.000; C 1.058 2.371 -1.133; N -0.099 1.482 -1.066; H 0.804 3.277 -1.701; H 1.334 2.699 -0.126; H 1.962 1.943 -1.594; H -0.367 1.218 -2.008", "run_times": ["ωB97X-D3(BJ) relaxations of a neutral species, with its vibrations, and its single points in four functionals and with spin–orbit coupling, and its ions at that structure, its Hartree–Fock orbitals and its dipole in small fields, in PySCF (7 atoms): 280 s on 4 vCPUs (AMD EPYC).", "ωB97X-D3(BJ) single points of a neutral and its cation, with the neutral's Hartree–Fock orbitals and G0W0 levels, in PySCF (7 atoms): 42 s on 4 vCPUs (Intel Xeon)."]}